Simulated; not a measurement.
{"formula": "Na3TiF7", "space_group": "Cm", "property": "refractive index and optical absorption", "method": {"name": "r²SCAN by independent particles, moved to HSE06's gap, without excitons, local fields, phonons or spin–orbit coupling", "program": "dft", "known_error": "In our tests on 54 crystals with direct gaps over 1.2 eV, it missed the refractive index measured below the gap by 3% on average, while Abbe numbers were about a quarter too high, and absorption near the edge was often only half the measured."}, "notes": ["The onsets share the error of HSE06's gap. We have no test on such crystals, and in our tests on other compounds of early transition metals HSE06 was usually wider than the measured gap, mostly an edge of absorption, by 0.4 to 1.0 eV.", "Coordinates of k are in the reciprocal axes of the conventional cell.", "The remaining notes are on the crystal's structure and ground state.", "The gap of a halide in r²SCAN is typically 25 to 35% too narrow, by our tests."], "values": {"refractive_index_at_long_wavelengths": 1.47, "electronic_permittivity": 2.15, "refractive_index_at_589_nm": 1.48, "refractive_index_at_589_nm_by_polarisation": {"at 26° from a": 1.47, "along b": 1.49, "at 59° from c": 1.49}, "birefringence_at_long_wavelengths": 0.015, "birefringence_at_589_nm": 0.017, "abbe_number": 52, "onset_of_direct_absorption_at_1_per_μm_eV": 6.34, "onset_above_band_gap_eV": 0.14, "onset_of_direct_absorption_at_10_per_μm_eV": 6.98, "direct_absorption_at_589_nm_per_μm": 0, "efficiency_of_an_ideal_solar_cell_0.5_μm_thick_by_direct_absorption_percent": 0.0}, "structure": {"cell": {"a": 7.416, "b": 7.566, "c": 5.955, "beta": 123.63}, "sites": [["Na", "2a", 0, 0, 0], ["Na", "4b", 0.0228, 0.2684, 0.5503], ["Ti", "2a", 0.4678, 0, 0.0132], ["F", "2a", 0.1484, 0, 0.7552], ["F", "2a", 0.3617, 0, 0.2477], ["F", "2a", 0.6546, 0, 0.882], ["F", "4b", 0.1687, 0.3352, 0.287], ["F", "4b", 0.3927, 0.2245, 0.8233]], "relaxed_in": "r²SCAN", "starting_structure": "a calculated one from the Alexandria database"}, "ground_state": {"method": "r²SCAN", "program": "dft", "energy_above_hull_meV_per_atom": 48, "magnetic_order": "none"}, "notes_on_the_results": {"notes": ["Every transition is moved up by 1.70 eV, which makes the least direct gap 6.20 eV, as in HSE06. That is also its band gap.", "The transition across r²SCAN's least direct gap, at the zone-boundary point k = (0, 0, 0.5), is forbidden or nearly so: its Kane energy 2|p|²/m is under 0.01 eV. No transition at that point up to 3.0 eV higher has a mean Kane energy of 1 eV.", "Some polarisation reaches 1 per μm at 6.32 eV, and at 6.63 eV all of them do, a spread of 0.32 eV. The first polarisation lies nearly perpendicular to the ab plane and the last along a, 83° apart.", "Up to 13 eV, the mean ε₂, smoothed by 0.1 eV, has 5 peaks, of which the lowest in energy and the most prominent are 1.1 at 7.2 eV, 1.9 at 8.1 eV, 3.3 at 9.7 eV and 3.4 at 10.6 eV."]}, "run_times": {"this_property": ["HSE06 single point with band energies (11 atoms, 36 k-points, bands at 4 k-points): 11 s on 16 vCPUs (Intel Xeon).", "r²SCAN single point with independent-particle optics (11 atoms, 120 k-points, 60-point k-mesh for the optics, 81 bands, k·p interpolation between the k-points): 31 s on 4 vCPUs (Intel Xeon).", "r²SCAN single point with independent-particle optics (11 atoms, 120 k-points, 1 k-point for the optics, 24 empty bands): 19 s on 4 vCPUs (Intel Xeon).", "Together these used 6.3 vCPU-minutes."]}}